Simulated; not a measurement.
{"formula": "CaGd2O4", "space_group": "Fd-3m", "property": "Raman spectrum", "method": {"name": "harmonic modes at Γ, from force constants by displacements in r²SCAN, and Raman tensors by perturbation theory in PBEsol, with Placzek's formula for a powder's areas at 532 nm and 300 K, off resonance", "program": "The DFT code, with our own scripts for the modes, their symmetries and their areas", "known_error": "In our tests on 11 magnets with a gap, ten of them with a U, half of 62 measured Raman lines were met within 1.2%, and nine in ten within 3.8%."}, "notes": ["Strongest means of largest area. Widths aren't calculated, and a narrow line may stand taller.", "At third order the DFT code takes a magnet only in a GGA without a U, whose gap is usually far too narrow, and the response may then be several times too large. So the lines' areas, the permittivity and any longitudinal frequency are unsettled, and nothing that rests on them counts as a value.", "Only a few kinds of bond are examined in naming a mode's motion, so it may also stretch others.", "The magnetic order has less symmetry than the atoms, and the modes are averaged over its domains, so any splitting that it causes is left out.", "Scattering by magnons is left out.", "The remaining notes are on the crystal's structure and ground state.", "The gap in r²SCAN is typically 20 to 30% too narrow, by our tests.", "r²SCAN can choose the wrong magnetic order, or give one to a crystal that really has none."], "structure": {"origin_choice": 2, "cell": {"a": 9.734}, "sites": [["Ca", "8a", 0.125, 0.125, 0.125], ["Gd", "16d", 0.5, 0.5, 0.5], ["O", "32e", 0.262, 0.262, 0.262]], "relaxed_in": "r²SCAN", "starting_structure": "a calculated one from the Materials Project"}, "values": {"lines_allowed_by_symmetry": 5, "strongest_line_cm-1": null, "strongest_line_percent_of_area": null, "strongest_line_efficiency_1e-9_per_cm_per_sr": null, "total_efficiency_1e-9_per_cm_per_sr": null, "lines": [{"frequency_cm-1": 206, "symmetry": "T2g", "area_percent_of_strongest": null, "kinetic_energy_and_motion": "Ca 90%"}, {"frequency_cm-1": 339, "symmetry": "Eg", "area_percent_of_strongest": null, "kinetic_energy_and_motion": "O 100%; stretches Gd–O"}, {"frequency_cm-1": 384, "symmetry": "T2g", "area_percent_of_strongest": null, "kinetic_energy_and_motion": "O 90%; stretches Ca–O and Gd–O"}, {"frequency_cm-1": 501, "symmetry": "T2g", "area_percent_of_strongest": null, "kinetic_energy_and_motion": "O 100%; stretches Gd–O"}, {"frequency_cm-1": 542, "symmetry": "A1g", "area_percent_of_strongest": null, "kinetic_energy_and_motion": "O 100%"}], "optical_modes_by_where_symmetry_allows_them": {"Raman": "A1g + Eg + 3T2g", "infrared": "4T1u", "neither Raman nor infrared": "2A2u + 2Eu + T1g + 2T2u"}, "mean_electronic_permittivity_in_PBEsol": null}, "ground_state": {"method": "r²SCAN", "program": "dft", "energy_above_hull_meV_per_atom": 78, "magnetic_order": "antiferromagnetic"}, "notes_on_the_results": {"notes": ["By the unsettled areas, the line of largest area, at 339 cm⁻¹ and of symmetry Eg, has an efficiency of 177 × 10⁻⁹ per cm and steradian, and 60% of the area of all the lines. Together, they have 292 × 10⁻⁹ per cm and steradian.", "A separate calculation of its harmonic spectrum, by frozen waves, found no imaginary mode at its own wavevectors."]}, "run_times": {"this_property": ["r²SCAN finite-difference Γ-point phonons with their ground state (14 atoms, 4×4×4 k-mesh, spin-polarised): 11 min on 4 vCPUs (Intel Xeon 6975P-C).", "PBEsol single point, 3 runs (14 atoms, spin-polarised): from 17 s (4×4×4 k-mesh) to 39 s (6×6×6 k-mesh) on 4 vCPUs (Intel Xeon), summing to 73 s.", "PBEsol DFPT Raman tensors and χ⁽²⁾ with their ground state (14 atoms, 3×3×3 k-mesh, 4×4×4 k-mesh for the field's response in a reduced basis, spin-polarised): 18 min on 16 vCPUs (Intel Xeon).", "PBEsol single point with band energies (14 atoms, 6×6×6 k-mesh, bands at 51 k-points, spin-polarised): 27 s on 16 vCPUs (Intel Xeon).", "PBEsol single point with band energies (14 atoms, 6×6×6 k-mesh, bands at 4 k-points, spin-polarised): 30 s on 4 vCPUs (Intel Xeon).", "Together these used 5.9 vCPU-hours."]}}